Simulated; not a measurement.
{"formula": "Mg3Ag3Zn2Ga", "space_group": "P-62m", "property": "optical response and colour of a metal", "method": {"name": "r²SCAN", "program": "dft", "known_error": "In our tests on 21 metals, its reflectance near 633 nm missed the measured one by 4 percentage points in the median, but by 19 to 28 in copper, TiN and AuAl₂, and in an earlier test by 38 in VN."}, "notes": ["The spectrum is that of independent particles, without local fields or spin–orbit coupling. The free electrons' damping isn't calculated, but taken as 0.1 eV. The transitions between bands are smeared by 0.1 eV, and their lifetimes, which would smooth peaks and dips, are left out.", "A reflectance is a flat surface's at normal incidence, and the colour is that of its mirror reflection in daylight. They and ε are means over polarisations. The film is free-standing and has that mean ε, and the sunlight is AM1.5G. The sphere is far smaller than the wavelength, and a value for a range is a mean over photon energy. The dip is the lowest clear local minimum from 390 to 750 nm, and its place is only rough.", "r²SCAN puts the filled d bands of Ag too high, so any transitions from them begin too low, in a true metal by some tenths of an eV.", "The lowest plasmon is taken as the first energy at which ε₁ rises through zero with an ε₂ under 2, or under 5 if that zero is sharp. The strongest peak of energy loss can lie far higher. Over 8 eV ε₁ often grazes zero, so the plasmon can be many eV wide, and another zero could have counted. Its energy hasn't been tested against measurement."], "values": {"unscreened_plasma_energy_of_free_electrons_eV": 5.88, "least_unscreened_plasma_energy_over_polarisations_eV": 5.66, "polarisation_of_plasmon_and_onset": "none, as they are those of the mean ε", "lowest_plasmon_eV": 11.32, "interband_onset_eV": null, "reflectance_percent": {"450 nm": 75, "550 nm": 72, "633 nm": 67, "650 nm": 67}, "permittivity_at_633_nm": {"ε1": -11, "ε2": 25}, "dip_in_reflectance": {"wavelength_nm": 620, "reflectance_percent": 67}, "interband_ε2": {"0.5 eV": 140, "0.75 eV": 82, "1 eV": 51, "1.25 eV": 25, "1.5 eV": 27, "2 eV": 25, "3 eV": 9.7, "5 eV": 2.6}, "plasmonic_quality_−ε1/ε2_at_633_nm": 0.45, "colour_CIELAB": {"L*": 88, "a*": -4, "b*": -3, "C*": 4}, "sunlight_absorbed_by_an_opaque_piece_percent": 25, "daylight_through_a_10_nm_film_percent": 15, "width_of_hyperbolic_range_eV": 0.0, "absorption_of_a_small_sphere_in_water_um2_per_um3": {"400 to 700 nm": 10, "700 to 1350 nm": 3.5}, "mean_interband_ε2_from_800_to_2500_nm": 57}, "structure": {"cell": {"a": 7.76, "c": 2.947}, "sites": [["Mg", "3f", 0.3001, 0, 0], ["Ag", "3g", 0.628, 0, 0.5], ["Zn", "2c", "1/3", "2/3", 0], ["Ga", "1b", 0, 0, 0.5]], "relaxed_in": "r²SCAN", "starting_structure": "a calculated one from the Alexandria database"}, "ground_state": {"method": "r²SCAN", "program": "dft", "energy_above_hull_meV_per_atom": 76, "magnetic_order": "none"}, "notes_on_the_results": {"notes": ["The free electrons' plasma energy is 5.88 eV (5.7 across c and 6.3 along c). With the transitions between bands, the lowest plasmon lies at 11.32 eV, where the mean ε₁ rises through zero and ε₂, with the free electrons' part, is 1.0.", "The mean ε₂ of the transitions between bands is already over 1 at 0.3 eV, the lowest energy that is looked at, so no onset is given. A clear window, in which it stays under 1 just above the plasmon, is looked for only where the plasmon lies under 5 eV.", "At 633 nm, by axis, ε is −6.3 + 26i across c and −21 + 22i along c. Depending on the polarisation, it reflects 63% across c and 76% along c, a contrast of 13 points.", "The absorption of a small sphere of it in water has no strong, clear peak between 0.5 and 5 eV, but rises to 203 μm² per μm³ by 5 eV. The sphere's plasmon needs ε₁ near −3.5 and a small ε₂."]}, "run_times": {"this_property": ["r²SCAN single point with independent-particle optics (9 atoms, 540 k-points, 109 bands, k·p interpolation between the k-points): 86 s on 4 vCPUs (AMD EPYC)."]}}